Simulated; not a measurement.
{"formula": "CsCd4As3", "space_group": "P4/mmm", "property": "refractive index and optical absorption", "method": {"name": "r²SCAN+rVV10 by independent particles, moved to HSE06's gap, without excitons, local fields, phonons or spin–orbit coupling", "program": "dft", "known_error": "In our tests on 54 crystals with direct gaps over 1.2 eV, it missed the refractive index measured below the gap by 3% on average, while Abbe numbers were about a quarter too high, and absorption near the edge was often only half the measured."}, "caution": "Some of these results are doubtful; see the notes after them.", "structure": {"cell": {"a": 4.498, "c": 10.788}, "sites": [["Cs", "1a", 0, 0, 0], ["Cd", "4i", 0, 0.5, 0.3365], ["As", "1b", 0, 0, 0.5], ["As", "2h", 0.5, 0.5, 0.1981]], "relaxed_in": "r²SCAN+rVV10", "starting_structure": "a measured one from the Crystallography Open Database"}, "values": {"refractive_index_at_long_wavelengths": 3.39, "electronic_permittivity": 11.5, "refractive_index_at_589_nm": 3.87, "refractive_index_at_589_nm_by_polarisation": {"across c": 3.81, "along c": 4.0}, "birefringence_at_long_wavelengths": 0.012, "birefringence_at_589_nm": 0.188, "abbe_number": null, "onset_of_direct_absorption_at_1_per_μm_eV": 0.92, "onset_above_band_gap_eV": 0.08, "onset_of_direct_absorption_at_10_per_μm_eV": 1.79, "direct_absorption_at_589_nm_per_μm": 15, "efficiency_of_an_ideal_solar_cell_0.5_μm_thick_by_direct_absorption_percent": 25.5}, "ground_state": {"method": "r²SCAN+rVV10", "program": "dft", "energy_above_hull_meV_per_atom": 0, "magnetic_order": "none"}, "notes_on_the_results": {"notes": ["Every transition is moved up by 0.23 eV, which makes the least direct gap 0.84 eV, as in HSE06. That is also its band gap.", "The transition across r²SCAN+rVV10's least direct gap, at Γ, is allowed: its Kane energy 2|p|²/m is 2.94 eV, as a mean over polarisations (0.00 across c and 8.8 along c). Another strong transition lies only 0.07 eV higher, and isn't counted.", "Some polarisation reaches 1 per μm at 0.87 eV, and at 0.96 eV all of them do, a spread of 0.08 eV. By axis, it is first reached at 0.96 eV across c and 0.87 eV along c.", "Up to 8 eV, the mean ε₂, smoothed, has a peak of 16 at 4.1 eV.", "Light of 589 nm lies above the direct gap, so the index there is the real part of a complex one, which we haven't tested and which can change fast with the wavelength. The mean index rises by 0.3586 from 656 to 486 nm, for an Abbe number of 8.0, which doesn't count, since the crystal absorbs at or near those wavelengths.", "Sunlight (AM1.5G) offers 52.6 mA/cm² above the band gap of 0.84 eV, of which a film 500 nm thick on a mirror, with no reflection at its front, absorbs 50.3. With only the radiative loss of a perfect absorber with that gap, a film's efficiency would be 25.5%.", "Spin–orbit coupling, which is left out, narrows the band gap by 0.08 eV, and may move the onsets by as much.", "The onsets share the error of HSE06's gap. In our tests on 27 semiconductors to which it gave under 1 eV, HSE06 missed the measured gap by 0.2 eV on average.", "The remaining notes are on the crystal's structure and ground state.", "An estimate puts this formula's other structure higher. It rests on a stored DFT result in the DFT code's r²SCAN, shifted by a fit to the scale of the DFT code's r²SCAN+rVV10. Only the shift depends on a structure that a learned potential relaxed.", "At its size, the gap in r²SCAN+rVV10 is typically 20 to 40% too narrow, by our tests, and can be under half the real one."]}, "run_times": {"this_property": ["HSE06 single point with band energies (8 atoms, 72 k-points, bands at 1 k-point): 30 s on 16 vCPUs (AMD EPYC).", "r²SCAN+rVV10 single point with independent-particle optics, 2 runs (8 atoms, 144 k-points): 21 s (1 k-point for the optics, 13 empty bands) and 2.5 min (40 empty bands) on 4 vCPUs (AMD EPYC).", "Together these used 19 vCPU-minutes."]}}